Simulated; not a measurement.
{"formula": "LaAlTe2", "space_group": "Pm", "property": "phonon spectrum", "method": {"name": "harmonic phonons by finite displacements in r²SCAN+rVV10", "program": "The DFT code for the forces and phonopy 4.13 for the interpolation, with our own scripts for the force constants and sums", "known_error": "In our tests of r²SCAN on insulators without moments, the highest optical frequency at Γ, without any longitudinal shift, was typically 1.3% from the measured one (91 crystals) and the entropy at 298 K 1.2% (62), with nine in ten within about 6 and 4%, but one soft polar mode was 30% too low."}, "notes": ["The force constants are from frozen waves at 8 distinct wavevectors, on a superlattice that is at least 8 Å across.", "The LO–TO splitting is from Born charges and ε∞ found by perturbation theory with r²SCAN.", "The optical frequencies at Γ are without the shift of the longitudinal modes.", "On a superlattice under 10 Å across the displacements may be off by 5% or more, since it has few of the long waves on which they rest.", "The sums over the modes are given whether or not the crystal survives to each temperature, and leave out anharmonicity and thermal expansion.", "An instability between the calculated wavevectors could be missed, as could a weak one to a uniform strain.", "The Debye temperature is that of a Debye spectrum with the same mean frequency, and can lie far from the usual one, which rests on the sound waves.", "The dispersion's lines are in the reciprocal axes of the conventional cell, and run from Γ up to the wave that doubles the primitive cell. A point with * is interpolated, which is least sure for the lowest branches, and can make a real mode imaginary. At ζ = 0 the longitudinal modes have their shift for that direction. On a superlattice under 10 Å across, a low mode with * can be off by half or more, as one was in our test of HfVGe.", "Wavevectors q are in the reciprocal axes of the conventional cell.", "The values leave out spin–orbit coupling.", "The remaining notes are on the crystal's structure and ground state.", "Without spin–orbit coupling, a narrow gap in r²SCAN+rVV10 of a compound of Sb, Te, Hg or Tl can be too wide as well as too narrow."], "structure": {"cell": {"a": 4.488, "b": 4.405, "c": 6.33, "beta": 110.51}, "sites": [["La", "1a", 0, 0, 0], ["Al", "1b", 0.3173, 0.5, 0.399], ["Te", "1a", 0.7184, 0, 0.4174], ["Te", "1b", 0.4232, 0.5, 0.8425]], "relaxed_in": "r²SCAN+rVV10", "starting_structure": "a calculated one from the Alexandria database"}, "values": {"has_imaginary_modes": false, "highest_frequency_cm-1": 298, "optical_frequencies_at_gamma_cm-1": [79, 85, 114, 132, 135, 142, 174, 206, 284], "highest_longitudinal_frequency_at_gamma_cm-1": 292, "frequencies_at_zone_boundary_cm-1": {"q = (0, 0, 1/2)": [51, 54, 66, 70, 95, 101, 126, 135, 144, 175, 207, 298], "q = (1/2, 1/2, 0)": [66, 72, 81, 85, 94, 101, 118, 132, 143, 149, 218, 283], "q = (1/2, 0, 1/2)": [66, 74, 84, 95, 104, 107, 116, 125, 139, 219, 222, 291], "q = (0, 1/2, 0)": [72, 76, 84, 92, 108, 111, 119, 131, 131, 161, 247, 282], "q = (0, 1/2, 1/2)": [72, 74, 86, 92, 106, 108, 122, 128, 138, 156, 254, 295], "q = (1/2, 1/2, 1/2)": [72, 74, 79, 94, 96, 100, 108, 133, 145, 156, 218, 292], "q = (1/2, 0, 0)": [73, 77, 80, 89, 103, 106, 107, 132, 145, 216, 219, 283]}, "dispersion_cm-1": {"(ζ, 0, 0)": {"ζ = 0": [0, 0, 0, 79, 85, 115, 134, 135, 146, 196, 206, 284], "ζ = 1/8*": [24, 27, 37, 79, 86, 113, 133, 134, 147, 198, 208, 284], "ζ = 1/4*": [46, 52, 69, 83, 87, 106, 128, 132, 148, 205, 212, 283], "ζ = 3/8*": [65, 68, 82, 91, 95, 98, 119, 131, 147, 213, 217, 283], "ζ = 1/2": [73, 77, 80, 89, 103, 106, 107, 132, 145, 216, 219, 283]}, "(0, ζ, 0)": {"ζ = 0": [0, 0, 0, 83, 85, 114, 132, 142, 150, 174, 217, 284], "ζ = 1/8*": [23, 25, 38, 84, 88, 113, 131, 139, 149, 172, 222, 283], "ζ = 1/4*": [45, 50, 68, 85, 94, 110, 129, 134, 146, 168, 232, 283], "ζ = 3/8*": [63, 70, 80, 92, 103, 108, 122, 131, 139, 163, 243, 282], "ζ = 1/2": [72, 76, 84, 92, 108, 111, 119, 131, 131, 161, 247, 282]}, "(0, 0, ζ)": {"ζ = 0": [0, 0, 0, 79, 86, 114, 135, 141, 146, 175, 206, 292], "ζ = 1/8*": [17, 17, 30, 77, 85, 113, 135, 142, 145, 175, 206, 293], "ζ = 1/4*": [32, 33, 57, 74, 81, 109, 135, 139, 143, 175, 206, 295], "ζ = 3/8*": [45, 47, 70, 74, 82, 105, 131, 135, 144, 175, 207, 297], "ζ = 1/2": [51, 54, 66, 70, 95, 101, 126, 135, 144, 175, 207, 298]}}, "density_of_states": {"bin_width_cm-1": 20, "percent_of_modes": [0, 1, 4, 16, 19, 13, 14, 9, 3, 2, 5, 4, 1, 0, 8]}, "mean_frequency_cm-1": 132, "mean_frequency_by_element_cm-1": {"La": 111, "Al": 211, "Te": 102}, "debye_temperature_of_the_mean_frequency_K": 252, "widest_gap_cm-1": 28, "branch_groups": [{"branches": 11, "range_cm-1": [0, 254], "kinetic_energy_percent": {"Te": 54, "La": 27, "Al": 19}}, {"branches": 1, "range_cm-1": [282, 298], "kinetic_energy_percent": {"Al": 90}}], "zero_point_energy_meV_per_atom": 24.5, "vibrational_free_energy_meV_per_atom": {"50 K": 24, "100 K": 18, "200 K": -6, "298 K": -42, "600 K": -196, "1000 K": -460}, "vibrational_entropy_J_per_K_mol_atoms": {"50 K": 5.6, "100 K": 15.8, "200 K": 30.3, "298 K": 39.7, "600 K": 56.8, "1000 K": 69.4}, "isochoric_heat_capacity_J_per_K_mol_atoms": {"50 K": 10.6, "100 K": 18.5, "200 K": 22.9, "298 K": 23.9, "600 K": 24.7, "1000 K": 24.9}, "isochoric_specific_heat_at_298_K_J_per_g_K": 0.227, "mean_on_site_force_constant_N_per_m": {"La": 112, "Al": 78, "Te": 89}, "rms_displacement_along_one_axis_at_298_K_Å": {"La": 0.083, "Al": 0.113, "Te": 0.092}, "rms_displacement_along_one_axis_at_0_K_Å": {"La": 0.035, "Al": 0.06, "Te": 0.038}, "rms_displacement_by_axis_at_298_K_Å": {"La": {"a": 0.082, "b": 0.082, "c": 0.086}, "Al": {"a": 0.137, "b": 0.105, "c": 0.102}, "Te": {"a": 0.093, "b": 0.093, "c": 0.088}}}, "ground_state": {"method": "r²SCAN+rVV10", "program": "dft", "energy_above_hull_meV_per_atom": 54, "magnetic_order": "none"}, "notes_on_the_results": {"notes": ["The zone's boundary is listed only where a wave doubles the cell. The softest mode there has 49% of its kinetic energy on Te and 46% on La, and moves the atoms mostly along b. La moves furthest."]}, "run_times": {"this_property": ["r²SCAN+rVV10 single point (4 atoms, 576 k-points): 26 s on 4 vCPUs (AMD EPYC).", "r²SCAN+rVV10 single point, 64 runs: from 8 s (4 atoms, 576 k-points) to 22 s (8 atoms, 288 k-points) on 16 vCPUs (AMD EPYC), summing to 17 min.", "r²SCAN DFPT permittivity and Born charges with their ground state (4 atoms, 350 k-points, further k-points of its own for the field's response): 36 s on 16 vCPUs (AMD EPYC).", "phonopy, phonon spectrum and thermal properties from given force constants (4 atoms): 3 s on 4 vCPUs (Intel Xeon).", "phonopy, phonon density of states from given force constants (4 atoms): 3 s on 4 vCPUs (Intel Xeon).", "phonopy, phonon dispersion from given force constants (4 atoms): 2 s on 4 vCPUs (Intel Xeon).", "Together these used 4.7 vCPU-hours."]}}